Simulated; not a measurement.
{"formula": "CaHfSe3", "space_group": "P6_3/mmc", "property": "electric field gradients and quadrupole couplings", "method": {"name": "r²SCAN+rVV10", "program": "dft", "known_error": "In our tests on 74 crystals, 83 quadrupole couplings of various elements lay typically 10% from the measured ones, and within 25% four times in five, though small ones can be far off."}, "notes": ["The gradients are for atoms at rest. Vzz is the tensor's principal value of largest size. A coupling is the size of eQVzz/h, for the isotope's tabulated quadrupole moment Q (Stone, IAEA, INDC(NDS)-0833, 2021).", "Spin–orbit coupling is left out, which can move the gradients at and beside Hf. In our tests it moved some heavy elements' by next to nothing, and Bi's in Bi₂Se₃ by over half."], "caution": "Some of these results are doubtful; see the notes after them.", "values": {"sites": {"Ca": {"Vzz_1e21_V_per_m2": 1.35, "asymmetry": 0.0, "Vzz_axis": "along c", "isotope": "43Ca", "quadrupole_coupling_size_MHz": 1.34, "highest_NQR_line_MHz": 0.286}, "Hf": {"Vzz_1e21_V_per_m2": -14.5, "asymmetry": 0.0, "isotope": "177Hf", "quadrupole_coupling_size_MHz": 1184, "highest_NQR_line_MHz": 254}, "Se": {"Vzz_1e21_V_per_m2": 1.45, "asymmetry": 0.8}}}, "structure": {"cell": {"a": 6.953, "c": 6.274}, "sites": [["Ca", "2c", "1/3", "2/3", 0.25], ["Hf", "2a", 0, 0, 0], ["Se", "6h", 0.8238, 0.6476, 0.25]], "relaxed_in": "r²SCAN+rVV10", "starting_structure": "a guess, made by putting other elements into a known structure and scaling its cell"}, "ground_state": {"method": "r²SCAN+rVV10", "program": "dft", "energy_above_hull_meV_per_atom": 359, "magnetic_order": "none"}, "notes_on_the_results": {"notes": ["At Hf and Se, a coarser mesh of k-points may change the gradient by up to a quarter, or by 0.04 × 10²¹ V/m² where it is small.", "Where the asymmetry is near 1, Vzz's sign and axis say little.", "The remaining notes are on the crystal's structure and ground state.", "The ground state's bands, in r²SCAN+rVV10, touch or overlap only slightly, and that functional can close a real gap."]}, "run_times": {"this_property": ["r²SCAN+rVV10 single point with electric field gradients, 2 runs (10 atoms): 11 s (810 k-points) and 17 s (1,872 k-points) on 16 vCPUs (AMD EPYC)."]}}